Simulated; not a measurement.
{"formula": "La6Ir3Au2", "space_group": "C2/m", "property": "plasma frequency and Fermi velocity", "method": {"name": "r²SCAN", "program": "The DFT code and BoltzTraP2 26.3.1", "known_error": "In our tests on 28 metals, its plasma frequencies missed the measured ones by 13% in the median and were mostly too high, most of all in the magnets Fe and FeSn, at 1.7 and 2.6 times the measured."}, "notes": ["BoltzTraP2 interpolated the bands from 1459 irreducible k-points. The sums over the Fermi surface are at 300 K, without spin–orbit coupling. The plasma frequency is Drude's, unscreened. All electrons are taken to have one mean free path λ, which isn't calculated. Correlations that make electrons heavier are left out."], "values": {"plasma_frequency_eV": 2.24, "rms_fermi_velocity_1e5_m_per_s": 3.34, "resistivity_times_mean_free_path_1e-16_ohm_m2": 35.2, "lowest_plasma_frequency_eV": 1.96, "highest_plasma_frequency_eV": 2.42, "resistivity_times_mean_free_path_along_best_axis_1e-16_ohm_m2": 29.0, "resistivity_times_mean_free_path_along_worst_axis_1e-16_ohm_m2": 43.1}, "structure": {"cell": {"a": 7.347, "b": 12.719, "c": 7.575, "beta": 108.67}, "sites": [["La", "4i", 0.2534, 0, 0.7859], ["La", "8j", 0.2334, 0.1711, 0.2151], ["Ir", "2a", 0, 0, 0], ["Ir", "4g", 0, 0.3349, 0], ["Au", "4h", 0, 0.1667, 0.5]], "relaxed_in": "r²SCAN", "starting_structure": "a calculated one from the Alexandria database"}, "ground_state": {"method": "r²SCAN", "program": "dft", "energy_above_hull_meV_per_atom": 27, "magnetic_order": "none"}, "notes_on_the_results": {"notes": ["The plasma frequency is 2.42 eV normal to the ab plane, 2.30 along b and 1.96 along a, with a root mean square of 2.24. On their own k-mesh, these sums have 0.52 states per eV and atom at the Fermi level.", "The resistivity times λ is 29.0 × 10⁻¹⁶ Ω m² normal to the ab plane, 36.3 along b and 43.1 along a, with a harmonic mean of 35.2."]}, "run_times": {"this_property": ["r²SCAN single point with band energies, 8 runs (11 atoms, 135 k-points): from 19 s (bands at 77 k-points) to 52 s (bands at 320 k-points) on 16 vCPUs (AMD EPYC), summing to 5.4 min.", "BoltzTraP2, band interpolation and Boltzmann transport, 4 runs (11 atoms): from 4 s (5 bands, 77 irreducible k-points) to 14 s (6 bands, 1,459 irreducible k-points) on 4 vCPUs (AMD EPYC), summing to 27 s.", "Together these used 88 vCPU-minutes."]}}